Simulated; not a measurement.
{"material": "amorphous Zr₀.₈Mg₀.₂O₁.₅₄N₀.₁₇ on GaN", "family": "amorphous insulators on GaN and silicon carbide", "design": {"channel": "GaN", "host": "Zr", "guest": "Mg", "share": 0.2, "nitrogen": 0.1}, "what": "one periodic stack of amorphous Zr₀.₈Mg₀.₂O₁.₅₄N₀.₁₇ and GaN(0001), with two interfaces", "formula": "Ga120Mg8Zr32H18N128O69", "method": "Quenched from the melt with the learned potential PET-MAD, and partly relaxed in r²SCAN with the channel's inner planes held. The barriers use this stack's line-up, HSE06 edges for the channel, and dielectric-dependent PBE0 edges for the vibrating glass. The channel is two mirrored halves, whose backs are capped with hydrogen and face each other across a gap.", "check_against_measurements": {"summary": "Barriers for holes were compared with 18 photoemission values from three groups, mostly of simple oxides on GaN. A change of insulator within one group's values was 0.63 eV off, against 1.03 eV for predicting no change, but among the metal oxides alone it was hardly better than predicting no change. Barriers for electrons failed the same check (1.6 eV off, no better than no change), and oxynitrides, the interface's own dipole and the other properties are unchecked.", "properties": {"barrier for holes": {"bar": "missed, with an error in a change of 0.63 eV, where 0.5 was allowed and predicting no change gives 1.03", "least_change_taken_as_resolved": "0.65 eV"}}, "failed": {"barrier for electrons": "an error in a change of 1.63 eV, against a bar of 0.50 and 1.60 for predicting no change"}}, "known_limit": "Against 12 measured cases on GaN and SiC, ten of this method's conduction edges were within about 0.8 eV, as often high as low. MgO's was about 3 eV too low, and that of an oxide of Al and Ti 1.5 eV too high. So a change in the barrier for electrons between insulators was no better than predicting none.", "caveats": ["By our own rule, a cell is partly crystallised if its cations' strongest Bragg peak is over half a perfect crystal's. Glassy ones have 0.15 to 0.4 of it, and some lie between.", "The hybrid's gaps of these glasses can miss those of real films by about 2 eV either way. Silica's is 9.9 eV against a measured 8.9 (Afanas'ev and Stesmans, 2000), and MgO's barriers on GaN are 2.3 eV for holes and 0.1 for electrons, against a measured 1.2 and 2.8 (Supardan and colleagues, 2019)."], "against_photoemission": "This very pair wasn't compared. In the check's ZrO₂ on GaN, the insulator's conduction edge over the channel's valence edge is 0.32 eV below one group's measured value, and the barrier for holes is 0.75 eV above one group's measured value. Nitrogen moves the valence edge, and this design may miss by another amount.", "quench_ps": 13.8, "partly_crystallised": false, "strongest_bragg_peak_of_the_cations": 0.386, "barriers_ev": {"electrons": 1.239, "holes": 0.625}, "r2scan_gap_at_one_k_point_ev": 2.429, "largest_force_left_ev_angstrom": 0.083, "structure_from_learned_potential": {"lattice_angstrom": [[9.567, 5.524, 0.0], [-9.567, 5.524, 0.0], [0.0, 0.0, 44.559]], "sites_fractional": [["Ga", 0.0029, 0.4969, 0.6301], ["Ga", 0.165, 0.8274, 0.631], ["Ga", 0.9969, 0.994, 0.629], ["Ga", 0.1669, 0.333, 0.6287], ["Ga", 0.3315, 0.6627, 0.6301], ["Ga", 0.329, 0.1593, 0.6294], ["Ga", 0.5042, 0.5006, 0.6291], ["Ga", 0.6645, 0.8295, 0.6302], ["Ga", 0.4995, 0.9966, 0.6301], ["Ga", 0.6667, 0.3294, 0.6286], ["Ga", 0.8357, 0.6634, 0.6288], ["Ga", 0.8337, 0.1591, 0.6288], ["N", 0.1669, 0.6638, 0.615], ["N", 0.3321, 0.9963, 0.6159], ["N", 0.1655, 0.1635, 0.6158], ["N", 0.3367, 0.4991, 0.6151], ["N", 0.4985, 0.8303, 0.6158], ["N", 0.4972, 0.3283, 0.6161], ["N", 0.6685, 0.6656, 0.6155], ["N", 0.831, 0.9938, 0.6148], ["N", 0.6669, 0.162, 0.6153], ["N", 0.8338, 0.4951, 0.615], ["N", 0.0003, 0.8303, 0.6148], ["N", 0.9988, 0.3278, 0.6149], ["Ga", 0.1668, 0.6665, 0.5716], ["Ga", 0.333, 0.9991, 0.5717], ["Ga", 0.1665, 0.1663, 0.5715], ["Ga", 0.334, 0.5005, 0.5713], ["Ga", 0.4997, 0.8328, 0.5718], ["Ga", 0.4994, 0.3325, 0.5715], ["Ga", 0.6672, 0.667, 0.5715], ["Ga", 0.8329, 0.9991, 0.5712], ["Ga", 0.6667, 0.1657, 0.5714], ["Ga", 0.8339, 0.4995, 0.5713], ["Ga", 0.0004, 0.8329, 0.5714], ["Ga", 0.9997, 0.3329, 0.5712], ["N", 0.0, 0.5, 0.557], ["N", 0.1667, 0.8333, 0.557], ["N", 0.0, 0.0, 0.557], ["N", 0.1667, 0.3333, 0.557], ["N", 0.3333, 0.6667, 0.557], ["N", 0.3333, 0.1667, 0.557], ["N", 0.5, 0.5, 0.557], ["N", 0.6667, 0.8333, 0.557], ["N", 0.5, 0.0, 0.557], ["N", 0.6667, 0.3333, 0.557], ["N", 0.8333, 0.6667, 0.557], ["N", 0.8333, 0.1667, 0.557], ["Ga", 0.0, 0.5, 0.5131], ["Ga", 0.1667, 0.8333, 0.5131], ["Ga", 0.0, 0.0, 0.5131], ["Ga", 0.1667, 0.3333, 0.5131], ["Ga", 0.3333, 0.6667, 0.5131], ["Ga", 0.3333, 0.1667, 0.5131], ["Ga", 0.5, 0.5, 0.5131], ["Ga", 0.6667, 0.8333, 0.5131], ["Ga", 0.5, 0.0, 0.5131], ["Ga", 0.6667, 0.3333, 0.5131], ["Ga", 0.8333, 0.6667, 0.5131], ["Ga", 0.8333, 0.1667, 0.5131], ["N", 0.1667, 0.6667, 0.4987], ["N", 0.3333, 1.0, 0.4987], ["N", 0.1667, 0.1667, 0.4987], ["N", 0.3333, 0.5, 0.4987], ["N", 0.5, 0.8333, 0.4987], ["N", 0.5, 0.3333, 0.4987], ["N", 0.6667, 0.6667, 0.4987], ["N", 0.8333, 1.0, 0.4987], ["N", 0.6667, 0.1667, 0.4987], ["N", 0.8333, 0.5, 0.4987], ["N", 0.0, 0.8333, 0.4987], ["N", 1.0, 0.3333, 0.4987], ["Ga", 0.1667, 0.6667, 0.4548], ["Ga", 0.3333, 1.0, 0.4548], ["Ga", 0.1667, 0.1667, 0.4548], ["Ga", 0.3333, 0.5, 0.4548], ["Ga", 0.5, 0.8333, 0.4548], ["Ga", 0.5, 0.3333, 0.4548], ["Ga", 0.6667, 0.6667, 0.4548], ["Ga", 0.8333, 1.0, 0.4548], ["Ga", 0.6667, 0.1667, 0.4548], ["Ga", 0.8333, 0.5, 0.4548], ["Ga", 0.0, 0.8333, 0.4548], ["Ga", 1.0, 0.3333, 0.4548], ["N", 0.0, 0.5, 0.4405], ["N", 0.1667, 0.8333, 0.4405], ["N", 0.0, 0.0, 0.4405], ["N", 0.1667, 0.3333, 0.4405], ["N", 0.3333, 0.6667, 0.4405], ["N", 0.3333, 0.1667, 0.4405], ["N", 0.5, 0.5, 0.4405], ["N", 0.6667, 0.8333, 0.4405], ["N", 0.5, 0.0, 0.4405], ["N", 0.6667, 0.3333, 0.4405], ["N", 0.8333, 0.6667, 0.4405], ["N", 0.8333, 0.1667, 0.4405], ["Ga", 0.0, 0.5, 0.3965], ["Ga", 0.1667, 0.8333, 0.3965], ["Ga", 0.0, 0.0, 0.3965], ["Ga", 0.1667, 0.3333, 0.3965], ["Ga", 0.3333, 0.6667, 0.3965], ["Ga", 0.3333, 0.1667, 0.3965], ["Ga", 0.5, 0.5, 0.3965], ["Ga", 0.6667, 0.8333, 0.3965], ["Ga", 0.5, 0.0, 0.3965], ["Ga", 0.6667, 0.3333, 0.3965], ["Ga", 0.8333, 0.6667, 0.3965], ["Ga", 0.8333, 0.1667, 0.3965], ["N", 0.1667, 0.6667, 0.3822], ["N", 0.3333, 1.0, 0.3822], ["N", 0.1667, 0.1667, 0.3822], ["N", 0.3333, 0.5, 0.3822], ["N", 0.5, 0.8333, 0.3822], ["N", 0.5, 0.3333, 0.3822], ["N", 0.6667, 0.6667, 0.3822], ["N", 0.8333, 1.0, 0.3822], ["N", 0.6667, 0.1667, 0.3822], ["N", 0.8333, 0.5, 0.3822], ["N", 0.0, 0.8333, 0.3822], ["N", 1.0, 0.3333, 0.3822], ["H", 0.3333, 1.0, 0.3593], ["H", 0.1667, 0.1667, 0.3593], ["H", 0.3333, 0.5, 0.3593], ["H", 0.5, 0.8333, 0.3593], ["H", 0.6667, 0.6667, 0.3593], ["H", 0.6667, 0.1667, 0.3593], ["H", 0.8333, 0.5, 0.3593], ["H", 0.0, 0.8333, 0.3593], ["H", 1.0, 0.3333, 0.3593], ["Ga", 0.0018, 0.5056, 0.9993], ["Ga", 0.168, 0.8365, 0.9997], ["Ga", 0.0021, 0.0059, 0.0006], ["Ga", 0.1726, 0.342, 0.0012], ["Ga", 0.332, 0.6686, 0.9976], ["Ga", 0.3344, 0.1703, 0.0005], ["Ga", 0.5014, 0.5066, 0.002], ["Ga", 0.6701, 0.8408, 0.0011], ["Ga", 0.4999, 0.0043, 0.9996], ["Ga", 0.6649, 0.3383, 0.9996], ["Ga", 0.8327, 0.6715, 0.9994], ["Ga", 0.8329, 0.1752, 0.0016], ["N", 0.1674, 0.6696, 0.014], ["N", 0.333, 0.0028, 0.0143], ["N", 0.1688, 0.1719, 0.0145], ["N", 0.3363, 0.5081, 0.0154], ["N", 0.4993, 0.8369, 0.0135], ["N", 0.5003, 0.3376, 0.0146], ["N", 0.6708, 0.6746, 0.0152], ["N", 0.8359, 0.0082, 0.0147], ["N", 0.6641, 0.1715, 0.0143], ["N", 0.8335, 0.5035, 0.0134], ["N", 0.0008, 0.8375, 0.0136], ["N", 0.0023, 0.3395, 0.0142], ["Ga", 0.1671, 0.6668, 0.0578], ["Ga", 0.3332, 0.0, 0.0581], ["Ga", 0.1672, 0.1674, 0.0584], ["Ga", 0.3339, 0.5017, 0.0586], ["Ga", 0.4992, 0.8333, 0.0577], ["Ga", 0.5002, 0.3337, 0.0584], ["Ga", 0.6678, 0.6679, 0.0586], ["Ga", 0.8338, 0.0008, 0.0585], ["Ga", 0.6657, 0.167, 0.0583], ["Ga", 0.8336, 0.5004, 0.0578], ["Ga", 0.0002, 0.8336, 0.0579], ["Ga", 0.0007, 0.3346, 0.0583], ["N", 0.0, 0.5, 0.0727], ["N", 0.1667, 0.8333, 0.0727], ["N", 0.0, 0.0, 0.0727], ["N", 0.1667, 0.3333, 0.0727], ["N", 0.3333, 0.6667, 0.0727], ["N", 0.3333, 0.1667, 0.0727], ["N", 0.5, 0.5, 0.0727], ["N", 0.6667, 0.8333, 0.0727], ["N", 0.5, 0.0, 0.0727], ["N", 0.6667, 0.3333, 0.0727], ["N", 0.8333, 0.6667, 0.0727], ["N", 0.8333, 0.1667, 0.0727], ["Ga", 0.0, 0.5, 0.1166], ["Ga", 0.1667, 0.8333, 0.1166], ["Ga", 0.0, 0.0, 0.1166], ["Ga", 0.1667, 0.3333, 0.1166], ["Ga", 0.3333, 0.6667, 0.1166], ["Ga", 0.3333, 0.1667, 0.1166], ["Ga", 0.5, 0.5, 0.1166], ["Ga", 0.6667, 0.8333, 0.1166], ["Ga", 0.5, 0.0, 0.1166], ["Ga", 0.6667, 0.3333, 0.1166], ["Ga", 0.8333, 0.6667, 0.1166], ["Ga", 0.8333, 0.1667, 0.1166], ["N", 0.1667, 0.6667, 0.1309], ["N", 0.3333, 1.0, 0.1309], ["N", 0.1667, 0.1667, 0.1309], ["N", 0.3333, 0.5, 0.1309], ["N", 0.5, 0.8333, 0.1309], ["N", 0.5, 0.3333, 0.1309], ["N", 0.6667, 0.6667, 0.1309], ["N", 0.8333, 1.0, 0.1309], ["N", 0.6667, 0.1667, 0.1309], ["N", 0.8333, 0.5, 0.1309], ["N", 0.0, 0.8333, 0.1309], ["N", 1.0, 0.3333, 0.1309], ["Ga", 0.1667, 0.6667, 0.1749], ["Ga", 0.3333, 1.0, 0.1749], ["Ga", 0.1667, 0.1667, 0.1749], ["Ga", 0.3333, 0.5, 0.1749], ["Ga", 0.5, 0.8333, 0.1749], ["Ga", 0.5, 0.3333, 0.1749], ["Ga", 0.6667, 0.6667, 0.1749], ["Ga", 0.8333, 1.0, 0.1749], ["Ga", 0.6667, 0.1667, 0.1749], ["Ga", 0.8333, 0.5, 0.1749], ["Ga", 0.0, 0.8333, 0.1749], ["Ga", 1.0, 0.3333, 0.1749], ["N", 0.0, 0.5, 0.1892], ["N", 0.1667, 0.8333, 0.1892], ["N", 0.0, 0.0, 0.1892], ["N", 0.1667, 0.3333, 0.1892], ["N", 0.3333, 0.6667, 0.1892], ["N", 0.3333, 0.1667, 0.1892], ["N", 0.5, 0.5, 0.1892], ["N", 0.6667, 0.8333, 0.1892], ["N", 0.5, 0.0, 0.1892], ["N", 0.6667, 0.3333, 0.1892], ["N", 0.8333, 0.6667, 0.1892], ["N", 0.8333, 0.1667, 0.1892], ["Ga", 0.0, 0.5, 0.2331], ["Ga", 0.1667, 0.8333, 0.2331], ["Ga", 0.0, 0.0, 0.2331], ["Ga", 0.1667, 0.3333, 0.2331], ["Ga", 0.3333, 0.6667, 0.2331], ["Ga", 0.3333, 0.1667, 0.2331], ["Ga", 0.5, 0.5, 0.2331], ["Ga", 0.6667, 0.8333, 0.2331], ["Ga", 0.5, 0.0, 0.2331], ["Ga", 0.6667, 0.3333, 0.2331], ["Ga", 0.8333, 0.6667, 0.2331], ["Ga", 0.8333, 0.1667, 0.2331], ["N", 0.1667, 0.6667, 0.2475], ["N", 0.3333, 1.0, 0.2475], ["N", 0.1667, 0.1667, 0.2475], ["N", 0.3333, 0.5, 0.2475], ["N", 0.5, 0.8333, 0.2475], ["N", 0.5, 0.3333, 0.2475], ["N", 0.6667, 0.6667, 0.2475], ["N", 0.8333, 1.0, 0.2475], ["N", 0.6667, 0.1667, 0.2475], ["N", 0.8333, 0.5, 0.2475], ["N", 0.0, 0.8333, 0.2475], ["N", 1.0, 0.3333, 0.2475], ["H", 0.3333, 1.0, 0.2704], ["H", 0.1667, 0.1667, 0.2704], ["H", 0.3333, 0.5, 0.2704], ["H", 0.5, 0.8333, 0.2704], ["H", 0.6667, 0.6667, 0.2704], ["H", 0.6667, 0.1667, 0.2704], ["H", 0.8333, 0.5, 0.2704], ["H", 0.0, 0.8333, 0.2704], ["H", 1.0, 0.3333, 0.2704], ["O", 0.901, 0.243, 0.8628], ["O", 0.1767, 0.7149, 0.9062], ["O", 0.7638, 0.8364, 0.7779], ["Zr", 0.5607, 0.7445, 0.758], ["Mg", 0.158, 0.1331, 0.8171], ["Zr", 0.8384, 0.9103, 0.8203], ["O", 0.059, 0.3983, 0.7803], ["O", 0.7244, 0.2579, 0.8373], ["Zr", 0.6126, 0.0717, 0.7591], ["O", 0.3868, 0.7233, 0.7298], ["O", 0.7862, 0.2403, 0.7775], ["O", 0.0292, 0.2315, 0.9194], ["Zr", 0.4338, 0.4085, 0.7624], ["Mg", 0.3589, 0.3134, 0.8729], ["N", 0.2537, 0.2983, 0.7864], ["O", 0.9756, 0.1287, 0.7999], ["O", 0.6605, 0.3064, 0.6705], ["Zr", 0.9568, 0.8895, 0.7522], ["O", 0.1933, 0.8318, 0.8464], ["O", 0.4831, 0.0147, 0.9575], ["O", 0.0893, 0.4523, 0.8335], ["O", 0.8078, 0.012, 0.8942], ["O", 0.9874, 0.9914, 0.6705], ["N", 0.9909, 0.0639, 0.7329], ["Zr", 0.3835, 0.8709, 0.8186], ["O", 0.019, 0.0011, 0.8517], ["O", 0.336, 0.1559, 0.8436], ["Mg", 0.826, 0.3446, 0.936], ["Mg", 0.1351, 0.9719, 0.691], ["Zr", 0.945, 0.4683, 0.7547], ["O", 0.5228, 0.495, 0.6718], ["O", 0.6618, 0.8383, 0.6719], ["O", 0.3519, 0.0135, 0.9051], ["Zr", 0.8432, 0.0373, 0.939], ["N", 0.3303, 0.669, 0.9546], ["O", 0.0024, 0.0299, 0.9591], ["Zr", 0.483, 0.1799, 0.9314], ["Zr", 0.8185, 0.4127, 0.8716], ["Zr", 0.8424, 0.3182, 0.6909], ["N", 0.1074, 0.6166, 0.7295], ["O", 0.3361, 0.1754, 0.9587], ["O", 0.1661, 0.8212, 0.9581], ["Zr", 0.154, 0.6075, 0.8652], ["Zr", 0.0933, 0.2597, 0.7547], ["Mg", 0.4925, 0.83, 0.692], ["N", 0.4705, 0.5793, 0.7901], ["O", 0.8277, 0.7118, 0.8252], ["O", 0.4819, 0.3154, 0.7216], ["O", 0.0014, 0.5035, 0.9565], ["O", 0.028, 0.8509, 0.903], ["N", 0.0117, 0.487, 0.6722], ["O", 0.2792, 0.5419, 0.8933], ["O", 0.4929, 0.9965, 0.6718], ["Zr", 0.8306, 0.9751, 0.6979], ["Zr", 0.5009, 0.1506, 0.6988], ["O", 0.8183, 0.1827, 0.9597], ["O", 0.8344, 0.1457, 0.6717], ["Zr", 0.1581, 0.4807, 0.9312], ["O", 0.1946, 0.3575, 0.6697], ["O", 0.9828, 0.3344, 0.7236], ["O", 0.6443, 0.762, 0.8428], ["O", 0.9997, 0.4549, 0.8982], ["Zr", 0.0003, 0.6994, 0.9302], ["Zr", 0.6846, 0.0766, 0.8693], ["O", 0.1213, 0.8818, 0.7317], ["Zr", 0.0184, 0.7363, 0.8151], ["Zr", 0.619, 0.5641, 0.8238], ["Zr", 0.4851, 0.6875, 0.8727], ["Zr", 0.6977, 0.5688, 0.7034], ["O", 0.2139, 0.7952, 0.7889], ["O", 0.6444, 0.4277, 0.8517], ["O", 0.8204, 0.4913, 0.7196], ["O", 0.5676, 0.5881, 0.7339], ["Zr", 0.3468, 0.3432, 0.6922], ["Zr", 0.2738, 0.4627, 0.8183], ["O", 0.7514, 0.0326, 0.8297], ["O", 0.8143, 0.5239, 0.9092], ["O", 0.3339, 0.6606, 0.6716], ["O", 0.6838, 0.8645, 0.9592], ["Zr", 0.9067, 0.2568, 0.8144], ["O", 0.1817, 0.2877, 0.8477], ["O", 0.8343, 0.6435, 0.6698], ["O", 0.1481, 0.8238, 0.6716], ["O", 0.8195, 0.7824, 0.7177], ["O", 0.6898, 0.2242, 0.901], ["O", 0.9288, 0.5967, 0.7831], ["O", 0.0358, 0.9202, 0.7967], ["O", 0.5029, 0.8722, 0.782], ["Zr", 0.2573, 0.807, 0.745], ["O", 0.6634, 0.9419, 0.7303], ["O", 0.1998, 0.3639, 0.9603], ["O", 0.5285, 0.5375, 0.9617], ["O", 0.4941, 0.3425, 0.9078], ["O", 0.6766, 0.2027, 0.7224], ["Mg", 0.0043, 0.6543, 0.6918], ["O", 0.833, 0.6647, 0.9574], ["Zr", 0.6427, 0.5198, 0.929], ["Zr", 0.5302, 0.2261, 0.8248], ["Mg", 0.523, 0.6977, 0.9422], ["O", 0.4998, 0.8471, 0.9002], ["O", 0.4369, 0.493, 0.8495], ["Zr", 0.1881, 0.9785, 0.8777], ["O", 0.3172, 0.1501, 0.6747], ["O", 0.591, 0.6433, 0.9063], ["O", 0.5614, 0.387, 0.7949], ["O", 0.2025, 0.1568, 0.8971], ["O", 0.6552, 0.3395, 0.9568], ["O", 0.4977, 0.0225, 0.8489], ["O", 0.4242, 0.0028, 0.7319], ["Mg", 0.1756, 0.1896, 0.9405], ["Zr", 0.1902, 0.5206, 0.7015], ["N", 0.2681, 0.3957, 0.728], ["Zr", 0.3514, 0.8413, 0.9307], ["Zr", 0.0251, 0.1663, 0.8774], ["O", 0.9624, 0.587, 0.8501], ["O", 0.486, 0.0923, 0.7912], ["N", 0.3435, 0.6874, 0.8391]]}, "structure_after_r2scan": {"lattice_angstrom": [[9.567, 5.524, 0.0], [-9.567, 5.524, 0.0], [0.0, 0.0, 44.559]], "sites_fractional": [["Ga", 0.002, 0.4957, 0.6303], ["Ga", 0.1644, 0.8266, 0.6308], ["Ga", 0.9961, 0.9934, 0.6291], ["Ga", 0.1666, 0.3322, 0.6288], ["Ga", 0.3309, 0.6618, 0.6304], ["Ga", 0.3281, 0.1582, 0.6296], ["Ga", 0.5035, 0.4995, 0.6295], ["Ga", 0.664, 0.8287, 0.6305], ["Ga", 0.4987, 0.9955, 0.6301], ["Ga", 0.6655, 0.3282, 0.6287], ["Ga", 0.8353, 0.663, 0.6287], ["Ga", 0.8329, 0.1584, 0.6288], ["N", 0.1665, 0.6628, 0.6151], ["N", 0.3317, 0.9956, 0.6158], ["N", 0.1649, 0.1627, 0.6158], ["N", 0.3366, 0.4985, 0.6152], ["N", 0.4981, 0.8292, 0.6158], ["N", 0.4964, 0.3275, 0.6162], ["N", 0.6677, 0.6646, 0.6156], ["N", 0.8303, 0.9932, 0.6148], ["N", 0.6665, 0.1612, 0.6153], ["N", 0.8328, 0.4942, 0.615], ["N", 0.9999, 0.8299, 0.6147], ["N", 0.9985, 0.3268, 0.6149], ["Ga", 0.1668, 0.6664, 0.5717], ["Ga", 0.3329, 0.999, 0.5718], ["Ga", 0.1664, 0.1662, 0.5716], ["Ga", 0.334, 0.5005, 0.5715], ["Ga", 0.4996, 0.8327, 0.5719], ["Ga", 0.4993, 0.3325, 0.5717], ["Ga", 0.6671, 0.6669, 0.5716], ["Ga", 0.8328, 0.999, 0.5713], ["Ga", 0.6666, 0.1657, 0.5715], ["Ga", 0.8338, 0.4994, 0.5715], ["Ga", 0.0003, 0.8329, 0.5714], ["Ga", 0.9997, 0.3329, 0.5714], ["N", 0.0, 0.5, 0.557], ["N", 0.1667, 0.8333, 0.557], ["N", 0.0, 0.0, 0.557], ["N", 0.1667, 0.3333, 0.557], ["N", 0.3333, 0.6667, 0.557], ["N", 0.3333, 0.1667, 0.557], ["N", 0.5, 0.5, 0.557], ["N", 0.6667, 0.8333, 0.557], ["N", 0.5, 0.0, 0.557], ["N", 0.6667, 0.3333, 0.557], ["N", 0.8333, 0.6667, 0.557], ["N", 0.8333, 0.1667, 0.557], ["Ga", 0.0, 0.5, 0.5131], ["Ga", 0.1667, 0.8333, 0.5131], ["Ga", 0.0, 0.0, 0.5131], ["Ga", 0.1667, 0.3333, 0.5131], ["Ga", 0.3333, 0.6667, 0.5131], ["Ga", 0.3333, 0.1667, 0.5131], ["Ga", 0.5, 0.5, 0.5131], ["Ga", 0.6667, 0.8333, 0.5131], ["Ga", 0.5, 0.0, 0.5131], ["Ga", 0.6667, 0.3333, 0.5131], ["Ga", 0.8333, 0.6667, 0.5131], ["Ga", 0.8333, 0.1667, 0.5131], ["N", 0.1667, 0.6667, 0.4987], ["N", 0.3333, 1.0, 0.4987], ["N", 0.1667, 0.1667, 0.4987], ["N", 0.3333, 0.5, 0.4987], ["N", 0.5, 0.8333, 0.4987], ["N", 0.5, 0.3333, 0.4987], ["N", 0.6667, 0.6667, 0.4987], ["N", 0.8333, 1.0, 0.4987], ["N", 0.6667, 0.1667, 0.4987], ["N", 0.8333, 0.5, 0.4987], ["N", 0.0, 0.8333, 0.4987], ["N", 1.0, 0.3333, 0.4987], ["Ga", 0.1667, 0.6667, 0.4548], ["Ga", 0.3333, 1.0, 0.4548], ["Ga", 0.1667, 0.1667, 0.4548], ["Ga", 0.3333, 0.5, 0.4548], ["Ga", 0.5, 0.8333, 0.4548], ["Ga", 0.5, 0.3333, 0.4548], ["Ga", 0.6667, 0.6667, 0.4548], ["Ga", 0.8333, 1.0, 0.4548], ["Ga", 0.6667, 0.1667, 0.4548], ["Ga", 0.8333, 0.5, 0.4548], ["Ga", 0.0, 0.8333, 0.4548], ["Ga", 1.0, 0.3333, 0.4548], ["N", 0.0, 0.5, 0.4405], ["N", 0.1667, 0.8333, 0.4405], ["N", 0.0, 0.0, 0.4405], ["N", 0.1667, 0.3333, 0.4405], ["N", 0.3333, 0.6667, 0.4405], ["N", 0.3333, 0.1667, 0.4405], ["N", 0.5, 0.5, 0.4405], ["N", 0.6667, 0.8333, 0.4405], ["N", 0.5, 0.0, 0.4405], ["N", 0.6667, 0.3333, 0.4405], ["N", 0.8333, 0.6667, 0.4405], ["N", 0.8333, 0.1667, 0.4405], ["Ga", 0.0, 0.5, 0.3965], ["Ga", 0.1667, 0.8333, 0.3965], ["Ga", 0.0, 0.0, 0.3965], ["Ga", 0.1667, 0.3333, 0.3965], ["Ga", 0.3333, 0.6667, 0.3965], ["Ga", 0.3333, 0.1667, 0.3965], ["Ga", 0.5, 0.5, 0.3965], ["Ga", 0.6667, 0.8333, 0.3965], ["Ga", 0.5, 0.0, 0.3965], ["Ga", 0.6667, 0.3333, 0.3965], ["Ga", 0.8333, 0.6667, 0.3965], ["Ga", 0.8333, 0.1667, 0.3965], ["N", 0.1667, 0.6667, 0.3822], ["N", 0.3333, 1.0, 0.3822], ["N", 0.1667, 0.1667, 0.3822], ["N", 0.3333, 0.5, 0.3822], ["N", 0.5, 0.8333, 0.3822], ["N", 0.5, 0.3333, 0.3822], ["N", 0.6667, 0.6667, 0.3822], ["N", 0.8333, 1.0, 0.3822], ["N", 0.6667, 0.1667, 0.3822], ["N", 0.8333, 0.5, 0.3822], ["N", 0.0, 0.8333, 0.3822], ["N", 1.0, 0.3333, 0.3822], ["H", 0.3333, 1.0, 0.3593], ["H", 0.1667, 0.1667, 0.3593], ["H", 0.3333, 0.5, 0.3593], ["H", 0.5, 0.8333, 0.3593], ["H", 0.6667, 0.6667, 0.3593], ["H", 0.6667, 0.1667, 0.3593], ["H", 0.8333, 0.5, 0.3593], ["H", 0.0, 0.8333, 0.3593], ["H", 1.0, 0.3333, 0.3593], ["Ga", 0.0017, 0.5047, 0.9993], ["Ga", 0.1673, 0.835, 0.9993], ["Ga", 0.0019, 0.0051, 0.0007], ["Ga", 0.1725, 0.3414, 0.0012], ["Ga", 0.3322, 0.6678, 0.9976], ["Ga", 0.334, 0.1696, 0.0006], ["Ga", 0.5014, 0.5059, 0.0019], ["Ga", 0.6699, 0.8404, 0.0011], ["Ga", 0.4993, 0.0032, 0.9995], ["Ga", 0.6643, 0.3373, 0.9995], ["Ga", 0.8323, 0.6702, 0.999], ["Ga", 0.8327, 0.1747, 0.0016], ["N", 0.1672, 0.6688, 0.0141], ["N", 0.3323, 0.0017, 0.0142], ["N", 0.1686, 0.1713, 0.0146], ["N", 0.3366, 0.5073, 0.0155], ["N", 0.4996, 0.8368, 0.0136], ["N", 0.5002, 0.3371, 0.0146], ["N", 0.6711, 0.6743, 0.0151], ["N", 0.8359, 0.0078, 0.0148], ["N", 0.6637, 0.1707, 0.0144], ["N", 0.8332, 0.5024, 0.0134], ["N", 0.0005, 0.8366, 0.0134], ["N", 0.0024, 0.3389, 0.0143], ["Ga", 0.1672, 0.6668, 0.0577], ["Ga", 0.333, 0.9998, 0.058], ["Ga", 0.1671, 0.1674, 0.0583], ["Ga", 0.3339, 0.5017, 0.0585], ["Ga", 0.4991, 0.8332, 0.0577], ["Ga", 0.5002, 0.3337, 0.0583], ["Ga", 0.6679, 0.6679, 0.0585], ["Ga", 0.8337, 0.0009, 0.0585], ["Ga", 0.6656, 0.167, 0.0582], ["Ga", 0.8335, 0.5003, 0.0577], ["Ga", 0.0001, 0.8334, 0.0577], ["Ga", 0.0007, 0.3346, 0.0582], ["N", 0.0, 0.5, 0.0727], ["N", 0.1667, 0.8333, 0.0727], ["N", 0.0, 0.0, 0.0727], ["N", 0.1667, 0.3333, 0.0727], ["N", 0.3333, 0.6667, 0.0727], ["N", 0.3333, 0.1667, 0.0727], ["N", 0.5, 0.5, 0.0727], ["N", 0.6667, 0.8333, 0.0727], ["N", 0.5, 0.0, 0.0727], ["N", 0.6667, 0.3333, 0.0727], ["N", 0.8333, 0.6667, 0.0727], ["N", 0.8333, 0.1667, 0.0727], ["Ga", 0.0, 0.5, 0.1166], ["Ga", 0.1667, 0.8333, 0.1166], ["Ga", 0.0, 0.0, 0.1166], ["Ga", 0.1667, 0.3333, 0.1166], ["Ga", 0.3333, 0.6667, 0.1166], ["Ga", 0.3333, 0.1667, 0.1166], ["Ga", 0.5, 0.5, 0.1166], ["Ga", 0.6667, 0.8333, 0.1166], ["Ga", 0.5, 0.0, 0.1166], ["Ga", 0.6667, 0.3333, 0.1166], ["Ga", 0.8333, 0.6667, 0.1166], ["Ga", 0.8333, 0.1667, 0.1166], ["N", 0.1667, 0.6667, 0.1309], ["N", 0.3333, 1.0, 0.1309], ["N", 0.1667, 0.1667, 0.1309], ["N", 0.3333, 0.5, 0.1309], ["N", 0.5, 0.8333, 0.1309], ["N", 0.5, 0.3333, 0.1309], ["N", 0.6667, 0.6667, 0.1309], ["N", 0.8333, 1.0, 0.1309], ["N", 0.6667, 0.1667, 0.1309], ["N", 0.8333, 0.5, 0.1309], ["N", 0.0, 0.8333, 0.1309], ["N", 1.0, 0.3333, 0.1309], ["Ga", 0.1667, 0.6667, 0.1749], ["Ga", 0.3333, 1.0, 0.1749], ["Ga", 0.1667, 0.1667, 0.1749], ["Ga", 0.3333, 0.5, 0.1749], ["Ga", 0.5, 0.8333, 0.1749], ["Ga", 0.5, 0.3333, 0.1749], ["Ga", 0.6667, 0.6667, 0.1749], ["Ga", 0.8333, 1.0, 0.1749], ["Ga", 0.6667, 0.1667, 0.1749], ["Ga", 0.8333, 0.5, 0.1749], ["Ga", 0.0, 0.8333, 0.1749], ["Ga", 1.0, 0.3333, 0.1749], ["N", 0.0, 0.5, 0.1892], ["N", 0.1667, 0.8333, 0.1892], ["N", 0.0, 0.0, 0.1892], ["N", 0.1667, 0.3333, 0.1892], ["N", 0.3333, 0.6667, 0.1892], ["N", 0.3333, 0.1667, 0.1892], ["N", 0.5, 0.5, 0.1892], ["N", 0.6667, 0.8333, 0.1892], ["N", 0.5, 0.0, 0.1892], ["N", 0.6667, 0.3333, 0.1892], ["N", 0.8333, 0.6667, 0.1892], ["N", 0.8333, 0.1667, 0.1892], ["Ga", 0.0, 0.5, 0.2331], ["Ga", 0.1667, 0.8333, 0.2331], ["Ga", 0.0, 0.0, 0.2331], ["Ga", 0.1667, 0.3333, 0.2331], ["Ga", 0.3333, 0.6667, 0.2331], ["Ga", 0.3333, 0.1667, 0.2331], ["Ga", 0.5, 0.5, 0.2331], ["Ga", 0.6667, 0.8333, 0.2331], ["Ga", 0.5, 0.0, 0.2331], ["Ga", 0.6667, 0.3333, 0.2331], ["Ga", 0.8333, 0.6667, 0.2331], ["Ga", 0.8333, 0.1667, 0.2331], ["N", 0.1667, 0.6667, 0.2475], ["N", 0.3333, 1.0, 0.2475], ["N", 0.1667, 0.1667, 0.2475], ["N", 0.3333, 0.5, 0.2475], ["N", 0.5, 0.8333, 0.2475], ["N", 0.5, 0.3333, 0.2475], ["N", 0.6667, 0.6667, 0.2475], ["N", 0.8333, 1.0, 0.2475], ["N", 0.6667, 0.1667, 0.2475], ["N", 0.8333, 0.5, 0.2475], ["N", 0.0, 0.8333, 0.2475], ["N", 1.0, 0.3333, 0.2475], ["H", 0.3333, 1.0, 0.2704], ["H", 0.1667, 0.1667, 0.2704], ["H", 0.3333, 0.5, 0.2704], ["H", 0.5, 0.8333, 0.2704], ["H", 0.6667, 0.6667, 0.2704], ["H", 0.6667, 0.1667, 0.2704], ["H", 0.8333, 0.5, 0.2704], ["H", 0.0, 0.8333, 0.2704], ["H", 1.0, 0.3333, 0.2704], ["O", 0.8981, 0.2397, 0.8631], ["O", 0.1767, 0.704, 0.9069], ["O", 0.7611, 0.8303, 0.778], ["Zr", 0.5576, 0.7384, 0.7582], ["Mg", 0.1542, 0.1266, 0.8168], ["Zr", 0.8357, 0.9034, 0.8205], ["O", 0.047, 0.3907, 0.7804], ["O", 0.7199, 0.2496, 0.8373], ["Zr", 0.607, 0.0652, 0.7591], ["O", 0.3832, 0.7177, 0.7301], ["O", 0.7773, 0.232, 0.7782], ["O", 0.029, 0.2311, 0.9192], ["Zr", 0.4293, 0.4017, 0.7628], ["Mg", 0.3558, 0.3056, 0.873], ["N", 0.2481, 0.2941, 0.7866], ["O", 0.9706, 0.1216, 0.7994], ["O", 0.6571, 0.3029, 0.6704], ["Zr", 0.9545, 0.8853, 0.7524], ["O", 0.1892, 0.8232, 0.8467], ["O", 0.4811, 0.0104, 0.9576], ["O", 0.0897, 0.4451, 0.8337], ["O", 0.8083, 0.0085, 0.8948], ["O", 0.9841, 0.988, 0.6704], ["N", 0.99, 0.0602, 0.7327], ["Zr", 0.3809, 0.8646, 0.8188], ["O", 0.0166, 0.9961, 0.8518], ["O", 0.3328, 0.1472, 0.8439], ["Mg", 0.8236, 0.3409, 0.9359], ["Mg", 0.1315, 0.9691, 0.6912], ["Zr", 0.939, 0.4647, 0.7546], ["O", 0.5215, 0.4922, 0.6722], ["O", 0.6601, 0.8357, 0.672], ["O", 0.3478, 0.0077, 0.9055], ["Zr", 0.8432, 0.0362, 0.9391], ["N", 0.3312, 0.6669, 0.9547], ["O", 0.0022, 0.0294, 0.9593], ["Zr", 0.4802, 0.1749, 0.9315], ["Zr", 0.814, 0.4048, 0.8713], ["Zr", 0.8393, 0.3157, 0.6911], ["N", 0.1037, 0.6116, 0.7293], ["O", 0.3343, 0.1729, 0.9589], ["O", 0.1629, 0.8159, 0.9579], ["Zr", 0.151, 0.6018, 0.8649], ["Zr", 0.087, 0.2558, 0.7549], ["Mg", 0.4915, 0.8284, 0.6927], ["N", 0.4692, 0.5736, 0.7904], ["O", 0.8255, 0.7053, 0.8255], ["O", 0.4672, 0.2998, 0.7226], ["O", 1.0, 0.5, 0.9567], ["O", 0.025, 0.8376, 0.902], ["N", 0.0084, 0.4842, 0.6722], ["O", 0.277, 0.5334, 0.8933], ["O", 0.4907, 0.9933, 0.6716], ["Zr", 0.8289, 0.9745, 0.698], ["Zr", 0.4972, 0.1461, 0.6988], ["O", 0.8181, 0.1814, 0.9599], ["O", 0.8312, 0.1439, 0.6716], ["Zr", 0.156, 0.4769, 0.9308], ["O", 0.1948, 0.355, 0.6697], ["O", 0.9779, 0.3297, 0.7234], ["O", 0.642, 0.7541, 0.8431], ["O", 0.9952, 0.4507, 0.8986], ["Zr", 0.9979, 0.6893, 0.9299], ["Zr", 0.6814, 0.0698, 0.8699], ["O", 0.1177, 0.876, 0.7316], ["Zr", 0.0154, 0.7298, 0.8149], ["Zr", 0.6169, 0.5573, 0.824], ["Zr", 0.4831, 0.6805, 0.8727], ["Zr", 0.6981, 0.5711, 0.7032], ["O", 0.2112, 0.7866, 0.7891], ["O", 0.6417, 0.4199, 0.8517], ["O", 0.8161, 0.4885, 0.7193], ["O", 0.5624, 0.5803, 0.7337], ["Zr", 0.3449, 0.3407, 0.6929], ["Zr", 0.2723, 0.4554, 0.8188], ["O", 0.751, 0.0265, 0.8307], ["O", 0.8099, 0.5159, 0.9092], ["O", 0.3323, 0.6592, 0.6718], ["O", 0.684, 0.8637, 0.9594], ["Zr", 0.9009, 0.2482, 0.8147], ["O", 0.181, 0.2804, 0.8479], ["O", 0.834, 0.6436, 0.6696], ["O", 0.1457, 0.8226, 0.6713], ["O", 0.8172, 0.781, 0.7178], ["O", 0.6858, 0.2173, 0.9013], ["O", 0.9239, 0.5971, 0.7817], ["O", 0.0335, 0.9146, 0.7968], ["O", 0.502, 0.8661, 0.7825], ["Zr", 0.2533, 0.8017, 0.7453], ["O", 0.6599, 0.9367, 0.7301], ["O", 0.1979, 0.3617, 0.9604], ["O", 0.5282, 0.5356, 0.9617], ["O", 0.4903, 0.3368, 0.9081], ["O", 0.6725, 0.1985, 0.7225], ["Mg", 0.0037, 0.6531, 0.6917], ["O", 0.8325, 0.6591, 0.9573], ["Zr", 0.6401, 0.5146, 0.9289], ["Zr", 0.5263, 0.218, 0.8248], ["Mg", 0.5243, 0.697, 0.942], ["O", 0.5008, 0.8424, 0.9005], ["O", 0.4355, 0.4862, 0.8499], ["Zr", 0.1846, 0.9729, 0.8775], ["O", 0.3152, 0.1475, 0.6742], ["O", 0.5897, 0.6384, 0.9063], ["O", 0.5547, 0.3777, 0.7954], ["O", 0.1974, 0.1492, 0.8974], ["O", 0.6527, 0.3348, 0.9569], ["O", 0.4954, 0.0152, 0.8492], ["O", 0.4209, 0.9958, 0.7314], ["Mg", 0.1754, 0.1883, 0.9405], ["Zr", 0.1894, 0.5181, 0.7017], ["N", 0.2634, 0.3921, 0.7283], ["Zr", 0.3504, 0.8369, 0.9306], ["Zr", 0.0232, 0.1632, 0.8774], ["O", 0.9585, 0.5751, 0.8488], ["O", 0.4779, 0.0819, 0.7914], ["N", 0.3413, 0.6817, 0.8397]]}, "definitions": "The barrier for holes is the channel's valence edge less the insulator's, and that for electrons is the insulator's conduction edge less the channel's. By our own rule, the glass's valence edge passes over one filled level for every 20 anions, which in oxides usually puts it 0.2 to 0.7 eV under the highest, and with nitrogen can put it further. Its conduction edge passes over up to as many empty levels that are spread over fewer than ten atoms.", "run_times": ["r²SCAN and HSE06 on the channel's crystal (4 atoms): 11 s on 16 vCPUs (Intel Xeon).", "melt, quench and vibrations of the glass with PET-MAD, 6 runs (106 atoms): 839 to 1,718 s each on 4 vCPUs (AMD EPYC, Intel Xeon).", "r²SCAN relaxation of the glass in the DFT code, 6 runs (106 atoms): 170 to 974 s each on 16 vCPUs (AMD EPYC, Intel Xeon).", "levels of the glass in the DFT code, once with HSE06 and twice with dielectric-dependent PBE0, 6 runs (106 atoms): 231 to 317 s each on 16 vCPUs (AMD EPYC).", "melt and quench of the insulator on the channel with PET-MAD, 10 runs (285 atoms): 745 to 1,762 s each on 16 vCPUs (AMD EPYC, Intel Xeon).", "r²SCAN relaxation of the stack in the DFT code, 10 runs (375 atoms): 302 to 993 s each on 16 vCPUs (AMD EPYC, Intel Xeon)."]}